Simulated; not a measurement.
{"formula": "YAg2GaS4", "space_group": "P1", "property": "elastic stiffness", "method": {"name": "r²SCAN, from the stresses under strains of about 1% with the atoms relaxed, at 0 K", "program": "dft", "known_error": "In our tests of r²SCAN on semiconductors and insulators without moments, the bulk modulus was typically 6% from the measured one (167 crystals), and the shear modulus 4%, mostly too high (57)."}, "notes": ["The constants are the independent ones, in Voigt's notation, with x along a and y in the plane of a and b.", "The first three moduli are a polycrystal's, as Hill's means of Reuss's and Voigt's bounds, and they give the sound speeds and the Debye temperature. The hydrostatic bulk modulus is a single crystal's, in the limit of zero pressure. The minimum conductivity is Cahill's estimate of what vibrations alone would carry in the same solid fully disordered, at high temperature, and isn't the crystal's.", "An elastically stable crystal can still have unstable vibrations.", "The remaining notes are on the crystal's structure and ground state.", "r²SCAN puts Cu's and Ag's filled d levels too high, so such a compound's gap is typically 0.6 to 1.1 eV too narrow, and can close."], "values": {"bulk_modulus_GPa": 48.2, "shear_modulus_GPa": 16.9, "young_modulus_GPa": 45.3, "poisson_ratio": 0.34, "elastically_stable": true, "elastic_constants_GPa": {"C11": 88.0, "C12": 30.5, "C13": 34.7, "C22": 60.4, "C23": 39.9, "C33": 83.2, "C44": 21.0, "C55": 14.8, "C66": 12.2, "C14": -3.9, "C15": -5.6, "C16": 0.0, "C24": -0.8, "C25": 2.3, "C26": -0.7, "C34": -1.8, "C35": 1.9, "C36": 5.6, "C45": 2.9, "C46": 0.4, "C56": -0.5}, "density_g_per_cm3": 4.64, "hydrostatic_bulk_modulus_GPa": 47.4, "bulk_modulus_bounds_GPa": [47.4, 49.1], "shear_modulus_bounds_GPa": [15.7, 18.0], "universal_anisotropy_index": 0.79, "bulk_over_shear_modulus": 2.86, "young_moduli_along_x_y_z_GPa": [65.3, 37.5, 50.6], "linear_compressibilities_along_x_y_z_per_TPa": [5.95, 10.5, 4.67], "longitudinal_sound_speed_km_per_s": 3.9, "transverse_sound_speed_km_per_s": 1.91, "mean_sound_speed_km_per_s": 2.14, "debye_temperature_K": 226, "minimum_lattice_thermal_conductivity_W_per_m_K": 0.54}, "structure": {"cell": {"a": 7.535, "b": 7.786, "c": 7.801, "alpha": 103.25, "beta": 109.99, "gamma": 112.96}, "sites": [["Ag", "1a", 0, 0, 0], ["Ag", "1a", 0.2212, 0.9388, 0.4368], ["Ag", "1a", 0.4782, 0.1818, 0.1636], ["Ag", "1a", 0.7244, 0.4127, 0.9578], ["Y", "1a", 0.3793, 0.5927, 0.9736], ["Y", "1a", 0.8565, 0.0787, 0.4417], ["Ga", "1a", 0.4332, 0.5495, 0.5205], ["Ga", "1a", 0.9695, 0.5799, 0.5732], ["S", "1a", 0.2873, 0.372, 0.1832], ["S", "1a", 0.3479, 0.3088, 0.6533], ["S", "1a", 0.3521, 0.7784, 0.6914], ["S", "1a", 0.4241, 0.8868, 0.2559], ["S", "1a", 0.812, 0.7776, 0.6268], ["S", "1a", 0.8255, 0.7899, 0.1558], ["S", "1a", 0.8793, 0.3556, 0.2738], ["S", "1a", 0.929, 0.3911, 0.7578]], "relaxed_in": "r²SCAN", "starting_structure": "a calculated one from the Alexandria database"}, "ground_state": {"method": "r²SCAN", "program": "dft", "energy_above_hull_meV_per_atom": 92, "magnetic_order": "none"}, "run_times": {"this_property": ["r²SCAN relaxation in a fixed cell for the elastic constants, 13 runs (16 atoms, 4×4×4 k-mesh): from 23 s (4 steps) to 64 s (8 steps) on 16 vCPUs (AMD EPYC), summing to 10 min."]}}